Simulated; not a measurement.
{"material": "A free film of β (C2/m) Ga2O3 with (100) faces, 6 layers of cations thick, in a 2×1 cell, at its crystal's own lattice, with 2 × (HCl taken up) on each face of the cell", "series": ["A free film of β (C2/m) Ga2O3 with (100) faces, 6 layers of cations thick, in a 2×1 cell, at its crystal's own lattice, with both faces ended alike. What changes is the ending."], "method": "Plane-wave PAW DFT in VASP 6.6.1, with static nuclei and a 600 eV cutoff, on a neutral periodic film of Ga24O36Cl4H4 with 14 Å of vacuum and a dipole correction. It was cut from the crystal's r²SCAN+rVV10 structure (indexed on a cell of 12.246, 3.042 and 5.813 Å at 90.0°, 103.8° and 90.0°), with a face of 6.084 × 5.813 Å at 90.0°. Energies are on a 3×3 k-mesh. Levels are on a 3×4 one with Γ, which can miss a band's edge, and so are HSE06's energies, as differences from r²SCAN+rVV10's. One-shot HSE06 is HSE06's energy and levels on r²SCAN+rVV10's orbitals, without self-consistency. There is no vibrational energy, substrate or electrode. The learned potential PET-MAD, with an electrostatic term of ours, relaxed 660 arrangements of a face on 2 cuts of the crystal, with the inside held, and then 62 whole films. It also relaxed 4 starts made from the forms that like films take at another thickness or strain, in a smaller cell or in a like compound. With steps from PET-MAD, r²SCAN+rVV10 relaxed 5 structures, and this is the lowest that keeps the phase. The others ended +0.00, +0.42, +0.44 and +0.46 eV from it. No larger cell was searched, and no other phase unless this film or a like one fell into it. Its cations were cut only as they can be in the face's smallest cell. Every atom was free, with no symmetry. The other functionals' values are single points on that structure and on its crystal's. By our own marks, a film keeps its phase if at most a twentieth of its middle layers' bonds break, as few are new, and as vectors they lie within 0.35 Å of the crystal's on average. A bond that moves by over 1.2 Å counts as broken.", "known_errors": ["We have no measured energy for this sort of ending.", "The crystals' ionisation energies in HSE06, one-shot or self-consistent, against 9 from photoemission on oxides and GaN: 7% off on average (our mark is 10%), and 3 are too large in size; the changes between them are 71% off (mark 50%), and 24 of 27 go the right way. This missed our marks.", "A search with twice the effort, from another seed, found a lower form, by over 0.02 J/m², in 3 of 34 films with an ending or moved ions that keep their phase. The largest gain was 0.09 J/m², or 8% of their mean surface energy.", "The records give the forms so found, but a film with no such start may have missed as much.", "With hydrogen on the faces, the levels depend on which of several nearly tied arrangements is lowest. In 33 of our first 94 watered films with several forms, those within 0.1 eV of each other differed by over 0.5 eV in the vacuum's step, and by up to 1.9 eV, or 30% of an ionisation energy.", "In PBEsol, Quantum ESPRESSO's energies for each area differ from VASP's by 1.1% on average, in 82 of our bare films.", "On average over the 11 of our bare Ga2O3 films that had both, one-shot HSE06 differs from self-consistent HSE06 by 0.3% in the energy for each area, +0.09 eV (+1.2%) in the ionisation energy and +0.02 eV (+0.5%) in the gap."], "thickness_at_the_crystal's_density_nm": 1.78, "r²SCAN+rVV10_phase": "Of the 52 bonds that its middle has as cut, it has broken 0, and it has made 0 new. As vectors they lie 0.01 Å from the crystal's. The coordination there is 4.9. So it keeps its phase.", "energies": {"about": "The film's energy over that of its crystal and the gases, for the area of its two faces, so it's their mean. The cell takes up 4 HCl, as free molecules at 0 K.", "surface_energy_J_per_m2": {"r²SCAN+rVV10": -0.083, "r²SCAN": -0.1, "PBEsol": -0.24, "LDA": -0.426, "one-shot HSE06": -0.083}, "the_compound's_usual_phase": "β (C2/m)", "the_film's_energy_over_that_phase's_crystal_and_the_gases_meV_per_cation": {"r²SCAN+rVV10": -15.3, "r²SCAN": -18.5, "PBEsol": -44.2, "LDA": -78.4, "one-shot HSE06": -15.2}, "coverage": "5.65 × (HCl taken up) per nm²", "energy_of_the_change_from_the_bare_film_eV": {"for": "each (HCl taken up)", "r²SCAN+rVV10": -1.073, "r²SCAN": -0.854, "PBEsol": -0.916, "LDA": -1.324, "one-shot HSE06": -0.685, "methods_agree_on_the_sign": "yes"}}, "r²SCAN+rVV10_stress": {"about": "The film's stress beyond its crystal's, as the mean of its two faces. It's positive where a face would shrink, and x is along the cell's first axis.", "surface_stress_N_per_m": {"xx": -3.14, "yy": -1.56, "xy": 0.0}}, "levels_eV": {"the_top's_vacuum_over_the_bottom's": {"r²SCAN+rVV10": -0.03, "r²SCAN": -0.03, "PBEsol": -0.03, "LDA": -0.03}, "about_the_edges": "Against the vacuum beside each face. The film's own edges are its last filled and first empty levels, wherever in the film they lie. The crystal's edges are those of the bulk, placed by the mean potential at the middle layers' cations, so they leave out surface states and confinement.", "the_film's_own_edges": {"r²SCAN+rVV10": {"top": {"ionisation_energy": 6.26, "electron_affinity": 4.9}, "bottom": {"ionisation_energy": 6.29, "electron_affinity": 4.94}, "gap": 1.36}, "one-shot HSE06": {"top": {"ionisation_energy": 6.92, "electron_affinity": 4.58}, "bottom": {"ionisation_energy": 6.95, "electron_affinity": 4.62}, "gap": 2.34}}, "the_crystal's_edges": {"r²SCAN+rVV10": {"top": {"ionisation_energy": 8.1, "electron_affinity": 5.16}, "bottom": {"ionisation_energy": 8.13, "electron_affinity": 5.19}, "gap": 2.94}, "one-shot HSE06": {"top": {"ionisation_energy": 8.95, "electron_affinity": 4.83}, "bottom": {"ionisation_energy": 8.98, "electron_affinity": 4.86}, "gap": 4.12}}, "change_in_the_crystal's_ionisation_energy_from_the_bare_film_as_the_faces'_mean": {"r²SCAN+rVV10": 0.79, "one-shot HSE06": 0.78, "methods_agree_on_the_sign": "yes"}}, "r²SCAN+rVV10_structure": {"about": "Coordinations are Hoppe's effective ones, with their weighted bond lengths. An anion's charge is Bader's, with its hydrogens'. A face's anions are those down to 1.2 Å under its outer layer of cations.", "space_group_within_0.05_A": "Pm", "its_cut_leaves_two_like_faces": true, "the_crystal": {"coordination": 4.9, "bond_A": 1.931, "bader_charge_e": 1.95, "anions": ["8 O on 3 cations at 1.89 Å, -1.30 e", "4 O on 4 cations at 2.01 Å, -1.31 e"]}, "layers_of_cations_from_the_top": {"coordination": [4.8, 4.9, 4.9, 4.9, 4.9, 4.8], "bond_A": [1.983, 1.929, 1.93, 1.93, 1.929, 1.982], "bader_charge_e": [1.92, 1.96, 1.96, 1.96, 1.96, 1.92]}, "spacings_between_them_A": [2.954, 2.967, 2.962, 2.967, 2.954], "their_changes_from_the_crystal's_percent": [-0.7, -0.1, -0.5, -0.1, -0.7], "each_face's_anions_and_any_foreign_ones_inside": {"top": ["2 Cl on 1 cation at 2.27 Å, -0.62 e", "2 O on 3 cations at 1.92 Å, -1.29 e", "2 O on 4 cations at 2.00 Å, -1.30 e", "2 OH on 2 cations at 1.87 Å, -0.63 e"], "bottom": ["2 Cl on 1 cation at 2.27 Å, -0.62 e", "2 O on 3 cations at 1.91 Å, -1.29 e", "2 O on 4 cations at 2.00 Å, -1.31 e", "2 OH on 2 cations at 1.87 Å, -0.63 e"]}, "cell_A": [[6.084, 0.0, 0.0], [0.0, 5.813, 0.0], [0.0, 0.0, 32.6]], "fractional_positions": {"Cl": "0.0004 0.0042 0.7856; 0.5004 0.9798 0.7852; 0.7505 0.2451 0.2144; 0.2505 0.2452 0.2144", "H": "0.5006 0.3175 0.7841; 0.0006 0.6743 0.7834; 0.7502 0.5719 0.2167; 0.2502 0.5719 0.2167", "O": "0.5005 0.4756 0.7717; 0.0005 0.5149 0.7714; 0.2491 0.2195 0.7106; 0.7518 0.2195 0.7106; 0.7487 0.7667 0.7098; 0.2522 0.7667 0.7098; 0.0004 0.9685 0.6542; 0.5004 0.9695 0.6541; 0.0004 0.5219 0.6514; 0.5004 0.5220 0.6513; 0.2501 0.2374 0.5926; 0.7506 0.2374 0.5926; 0.7503 0.7523 0.5894; 0.2503 0.7523 0.5894; 0.5003 0.4677 0.5305; 0.0003 0.4679 0.5305; 0.5002 0.0198 0.5281; 0.0002 0.0198 0.5281; 0.7502 0.2210 0.4720; 0.2502 0.2210 0.4720; 0.2502 0.7729 0.4696; 0.7501 0.7729 0.4696; 0.0001 0.4884 0.4107; 0.5001 0.4884 0.4107; 0.5001 0.0029 0.4075; 0.0001 0.0029 0.4075; 0.7501 0.7183 0.3487; 0.2501 0.7183 0.3487; 0.7501 0.2707 0.3459; 0.2501 0.2707 0.3459; 0.5002 0.4733 0.2903; 0.0002 0.4733 0.2903; 0.5002 0.0220 0.2892; 0.0002 0.0220 0.2892; 0.2501 0.7314 0.2289; 0.7501 0.7314 0.2289", "Ga": "0.7505 0.4916 0.7383; 0.2505 0.4916 0.7383; 0.0004 0.0087 0.7159; 0.5004 0.0076 0.7158; 0.7503 0.7307 0.6485; 0.2504 0.7307 0.6485; 0.0003 0.2439 0.6246; 0.5003 0.2443 0.6244; 0.5003 0.7446 0.5576; 0.0003 0.7446 0.5576; 0.2502 0.2591 0.5333; 0.7503 0.2591 0.5333; 0.5002 0.9817 0.4668; 0.0002 0.9817 0.4668; 0.2501 0.4962 0.4425; 0.7501 0.4962 0.4425; 0.2501 0.9958 0.3756; 0.7501 0.9958 0.3756; 0.0001 0.5091 0.3516; 0.5001 0.5091 0.3516; 0.7501 0.2341 0.2841; 0.2501 0.2341 0.2841; 0.5001 0.7516 0.2619; 0.0001 0.7516 0.2619"}}, "notes_on_the_results": {"doubts": ["The bare film that its change counts from lies on another cut of the crystal, so that change includes rearranging the film from one cut to the other."]}, "run_times": ["a search of the faces with the learned potential PET-MAD, 6 runs (30 to 68 atoms): 122 to 268 s each on 16 vCPUs (AMD EPYC, Intel Xeon).", "relaxations with the learned potential PET-MAD, 4 runs (30 to 68 atoms): 26 to 34 s each on 8 vCPUs (AMD EPYC, Intel Xeon).", "a film's PBEsol single point in Quantum ESPRESSO (30 atoms): 456 s on 16 vCPUs (AMD EPYC).", "a crystal's PBEsol single point in Quantum ESPRESSO (10 atoms): 83 s on 8 vCPUs (AMD EPYC)."]}